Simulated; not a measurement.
{"formula": "CuCdBr4", "space_group": "P2_1/c", "property": "refractive index and optical absorption", "method": {"name": "r²SCAN+rVV10 by independent particles, moved to HSE06's gap, without excitons, local fields, phonons or spin–orbit coupling", "program": "dft", "known_error": "We have no test on magnets, and in our tests on 54 other crystals with direct gaps over 1.2 eV, it missed the refractive index measured below the gap by 3% on average."}, "notes": ["The onsets share the error of HSE06's gap. In our tests on 44 magnetic insulators of 3d metals, HSE06 missed the measured gap, mostly an edge of absorption, by 0.7 eV on average, and was usually too wide.", "The remaining notes are on the crystal's structure and ground state.", "Without a U, the gap in r²SCAN+rVV10 of a compound with moments on an open d shell can be several times too narrow.", "r²SCAN+rVV10 can choose the wrong magnetic order, or give one to a crystal that really has none."], "caution": "Some of these results are doubtful; see the notes after them.", "values": {"refractive_index_at_long_wavelengths": 2.15, "electronic_permittivity": 4.61, "refractive_index_at_589_nm": 2.54, "refractive_index_at_589_nm_by_polarisation": {"along b": 2.46, "nearly perpendicular to the ab plane": 2.52, "at 4° from a": 2.64}, "birefringence_at_long_wavelengths": 0.137, "birefringence_at_589_nm": 0.183, "abbe_number": null, "onset_of_direct_absorption_at_1_per_μm_eV": 2.15, "onset_above_band_gap_eV": 0.06, "onset_of_direct_absorption_at_10_per_μm_eV": 2.25, "direct_absorption_at_589_nm_per_μm": 0, "efficiency_of_an_ideal_solar_cell_0.5_μm_thick_by_direct_absorption_percent": 19.1}, "structure": {"cell": {"a": 6.572, "b": 3.955, "c": 13.681, "beta": 116.58}, "sites": [["Cu", "2a", 0, 0, 0], ["Cd", "2d", 0.5, 0, 0.5], ["Br", "4e", 0.1887, -0.0012, 0.8791], ["Br", "4e", 0.2787, 0.5969, 0.1248]], "relaxed_in": "r²SCAN+rVV10", "starting_structure": "a calculated one from the Alexandria database"}, "ground_state": {"method": "r²SCAN+rVV10", "program": "dft", "energy_above_hull_meV_per_atom": 29, "magnetic_order": "antiferromagnetic"}, "notes_on_the_results": {"notes": ["Every transition is moved up by 1.23 eV, which makes the least direct gap 2.13 eV, as in HSE06. The band gap in HSE06 is 2.09 eV, and without phonons nothing is absorbed between the two.", "The transition across r²SCAN+rVV10's least direct gap is forbidden or nearly so: its Kane energy 2|p|²/m is under 0.01 eV. The first transition at that point whose mean Kane energy is 1 eV or more lies 2.86 eV higher.", "The polarisations' onsets lie close together: their spread, from where one reaches 1 per μm to where all do, is 0.05 eV.", "Up to 9 eV, the mean ε₂, smoothed by 0.1 eV, has 5 peaks, of which the lowest in energy and the most prominent are 2.4 at 2.4 eV, 2.6 at 2.9 eV, 4.2 at 7.0 eV and 6.2 at 8.4 eV.", "The mean index doesn't rise from 656 nm to 486, where it is 2.35 and 2.15, so it has no Abbe number.", "Sunlight (AM1.5G) offers 12.6 mA/cm² above the band gap of 2.09 eV, of which a film 500 nm thick on a mirror, with no reflection at its front, absorbs 11.6. With only the radiative loss of a perfect absorber with that gap, a film's efficiency would be 19.1%. That is as uncertain as the absorption near the edge.", "The shift exceeds the gap that it corrects, so the strength of the absorption near the edge is uncertain. Where that absorption is strong, the index is uncertain too, even at long wavelengths. In a magnet one shift for all transitions is crude, and those within an ion's own shell, which colour many such crystals, are missing. Local fields would lower the index and the absorption most for light polarised perpendicular to its layers. In our tests on four layered semiconductors, that index less the one within the layers was 0.2 to 0.6 too high, so a large birefringence may be half the real one, and a small one many times too small or of the wrong sign."]}, "run_times": {"this_property": ["HSE06 single point with band energies (24 atoms, 18 k-points, bands at 10 k-points, spin-polarised): 2.0 min on 32 vCPUs (Intel Xeon).", "r²SCAN+rVV10 single point with independent-particle optics (24 atoms, 72 k-points, 248 bands, k·p interpolation between the k-points, spin-polarised): 3.6 min on 16 vCPUs (Intel Xeon).", "r²SCAN+rVV10 single point with independent-particle optics (24 atoms, 72 k-points, 1 k-point for the optics, 37 empty bands, spin-polarised): 64 s on 16 vCPUs (Intel Xeon).", "Together these used 2.3 vCPU-hours."]}}